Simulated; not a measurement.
{"formula": "CeVO4", "space_group": "I4_1/amd", "property": "phonon spectrum", "method": {"name": "harmonic phonons by finite displacements in r²SCAN+U", "program": "The DFT code for the forces and phonopy 4.13 for the interpolation, with our own scripts for the force constants and sums", "known_error": "Our tests against measurement had no spectrum whose electrons changed their state."}, "notes": ["Wavevectors q are in the reciprocal axes of the conventional cell.", "The remaining notes are on the crystal's structure and ground state.", "In our tests on UO₂, CeO₂ and CeF₃, the gap in r²SCAN+U was about 1 to 3 eV too narrow (against the measured gaps in Chen and Kaltsoyannis, J. Phys. Chem. C 126, 11426, 2022; Lukens et al., Chemical Science, 2023; and Itoh et al., Journal of Luminescence, 2009).", "r²SCAN+U can choose the wrong magnetic order, or give one to a crystal that really has none."], "caution": "Some of these results are doubtful; see the notes after them.", "values": {"has_imaginary_modes": null, "highest_frequency_cm-1": null, "mean_frequency_cm-1": null, "zero_point_energy_meV_per_atom": null, "vibrational_entropy_J_per_K_mol_atoms": null, "isochoric_heat_capacity_J_per_K_mol_atoms": null}, "structure": {"origin_choice": 2, "cell": {"a": 7.409, "c": 6.483}, "sites": [["Ce", "4a", 0, 0.75, 0.125], ["V", "4b", 0, 0.25, 0.375], ["O", "16h", 0, 0.0718, 0.2065]], "relaxed_in": "r²SCAN+U (U = 1 eV on Ce and 1 eV on V)", "starting_structure": "a measured one from the Crystallography Open Database"}, "measured": ["The measured highest Raman-active phonon that isn't an LO mode is 864 cm⁻¹, at 0.5 GPa, at room temperature, by Raman scattering, on a powder (Panchal et al., arXiv:1105.0272, 2011).", "A measured frequency includes anharmonicity, which a harmonic one leaves out, and a mode that the measurement doesn't see can lie higher."], "ground_state": {"method": "r²SCAN+U", "program": "dft", "energy_above_hull_meV_per_atom": 0, "magnetic_order": "antiferromagnetic", "kind_of_order_is_decided_in_this_method": false}, "notes_on_the_results": {"notes": ["The spectrum isn't settled, since shifts of the atoms by about 0.003 Å changed the energy or the moments by more than harmonic forces allow.", "So the following numbers, which the forces give all the same, don't count as values. They may be far off, and show neither that the crystal is stable nor that it would distort. They were found by frozen waves at 4 distinct wavevectors, interpolated by phonopy from a superlattice that is at least 12 Å across. The lowest mode is 38 cm⁻¹ at the zone-boundary point q = (0, 0, 1).", "At Γ the optical modes are at 87, 108 (×2), 125, 154 (×2), 156, 157 (×2), 222, 226 (×2), 238, 251 (×2), 263, 304 (×2), 330, 371 (×2), 372, 432, 440, 465, 767 (×2), 789, 795, 804 (×2), 867 and 869 cm⁻¹. That is without the field of a longitudinal wave, with which the highest is 927 cm⁻¹. No mode elsewhere is higher.", "On the zone's boundary, where a wave doubles the cell, the lowest mode at each point is 38 cm⁻¹ at q = (0, 0, 1), 62 cm⁻¹ at q = (1/2, 0, 1/2) and 81 cm⁻¹ at q = (1/2, 1/2, 0). The softest has 63% of its kinetic energy on Ce, 19% on O and 17% on V, and moves the atoms mostly perpendicular to c. Ce moves furthest.", "The sums over the zone give a mean frequency of 367 cm⁻¹, a zero-point energy of 68.2 meV per atom, and at 298 K an entropy of 21.2 and a heat capacity of 18.9 J/(K·mol of atoms). The lowest gap in the spectrum runs from 204 to 217 cm⁻¹.", "The remaining notes are on the crystal's structure and ground state.", "The magnetic order is undecided, since the lowest states are too close to rank with confidence.", "The gap depends on the order: in r²SCAN+U and on the same k-points, another state, with a net moment of 1.0 μB per formula unit, has a gap that is 0.06 eV narrower."]}, "run_times": {"this_property": ["r²SCAN+U single point (12 atoms, 360 k-points, spin-polarised): 2.5 min on 4 vCPUs (AMD EPYC).", "r²SCAN+U single point, 10 runs (spin-polarised): from 6.0 min (24 atoms, 180 k-points) to 14 min (12 atoms, 360 k-points) on 16 vCPUs, summing to 1.9 h.", "r²SCAN+U single point, 18 runs (24 atoms, 180 k-points, spin-polarised): 21 to 27 min each on 32 vCPUs (AMD EPYC), summing to 7.2 h.", "r²SCAN+U single point, with its SCF unconverged, 37 runs (24 atoms, 180 k-points, spin-polarised): 18 to 50 min each on 16 vCPUs, summing to 19 h.", "PBEsol+U single point, 5 runs (12 atoms, spin-polarised): from 10 s (3×3×3 k-mesh, light settings) to 50 s (6×6×6 k-mesh) on 4 vCPUs (AMD EPYC), summing to 1.8 min.", "PBEsol+U search for the lowest filling of the orbitals, 2 runs (12 atoms, 3×3×3 k-mesh, spin-polarised, light settings): 11 to 40 s each on 4 vCPUs (AMD EPYC).", "PBEsol+U relaxation (12 atoms, 45 k-points, spin-polarised, 5 steps): 35 s on 4 vCPUs (AMD EPYC).", "PBEsol+U single point with band energies, 2 runs (12 atoms, 6×6×6 k-mesh, spin-polarised): 37 s (bands at 16 k-points) and 66 s (bands at 60 k-points) on 4 vCPUs (AMD EPYC).", "PBEsol+U DFPT permittivity and Born charges with their ground state (12 atoms, 5×5×5 k-mesh, 6×6×6 k-mesh for the field's response in a reduced basis, 800-point k-mesh for the sum of the electric susceptibility, spin-polarised): 2.5 min on 16 vCPUs (AMD EPYC).", "phonopy, phonon spectrum and thermal properties from given force constants (12 atoms): 4 s on 4 vCPUs (AMD EPYC).", "Together these used 571 vCPU-hours."]}}